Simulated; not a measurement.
{"formula": "K3Ag2HP4O14", "space_group": "P-1", "property": "magnetic ground state among collinear orders", "method": {"name": "r²SCAN", "program": "dft", "known_error": "On insulators without a U in our tests, it told rightly whether a magnet has a net moment or is an antiferromagnet in 124 of 135, missed measured ordered moments by 0.4 μB on average, and gave an order to 9 of 22 that really have none. Its competing phases and elements may have used any of our builds. Put on one zero, their energies agreed within 0.13 meV per atom in nine of ten, but about one magnetic run in fifty ended in another state."}, "notes": ["The moments are spins alone, and a site's is that within a sphere whose radius is about 0.4 of its atom's shortest bond.", "A label such as O1 counts that element's sites, in the structure's order."], "caution": "Some of these results are doubtful; see the notes after them.", "values": {"magnetic_order": "antiferromagnetic", "kind_of_order_is_decided_in_this_method": true, "net_moment_μB_per_formula_unit": 0.0, "site_moments_μB": {"Ag": [0.46, -0.46], "O1": [0.07, -0.07], "O2": [0.07, -0.07], "O3": [0.06, -0.06], "O4": [0.07, -0.07]}, "list_of_orders": [{"order": "the ground state's order (spins opposed in all of the Ag–Ag pairs at 5.53 Å, all at 5.63 Å, all at 6.49 Å and all at 7.58 Å)", "energy_meV_per_magnetic_atom": -51}, {"order": "spins opposed in all of the Ag–Ag pairs at 5.53 Å, all at 5.63 Å, all at 6.49 Å and none at 7.58 Å", "energy_meV_per_magnetic_atom": -51}, {"order": "spins opposed in all of the Ag–Ag pairs at 5.53 Å, none at 5.63 Å, all at 6.49 Å and none at 7.58 Å", "energy_meV_per_magnetic_atom": -51}, {"order": "spins opposed in all of the Ag–Ag pairs at 5.53 Å, none at 5.63 Å, all at 6.49 Å and all at 7.58 Å", "energy_meV_per_magnetic_atom": -51}, {"order": "parallel spins", "energy_meV_per_magnetic_atom": 0}]}, "structure": {"cell": {"a": 5.531, "b": 5.638, "c": 13.016, "alpha": 88.28, "beta": 79.4, "gamma": 62.04}, "sites": [["K", "1a", 0, 0, 0], ["K", "2i", 0.2026, 0.1467, 0.4417], ["Ag", "2i", 0.0169, 0.2518, 0.7271], ["H", "1e", 0.5, 0.5, 0], ["P", "2i", 0.4176, 0.5305, 0.6508], ["P", "2i", 0.4343, 0.3121, 0.8549], ["O", "2i", 0.2514, 0.8696, 0.1739], ["O", "2i", 0.2628, 0.6255, 0.3827], ["O", "2i", 0.2735, 0.1626, 0.8411], ["O", "2i", 0.2857, 0.3635, 0.6192], ["O", "2i", 0.293, 0.8115, 0.6154], ["O", "2i", 0.3436, 0.4482, 0.965], ["O", "2i", 0.3514, 0.5577, 0.7783]], "relaxed_in": "r²SCAN", "starting_structure": "a calculated one from the Open Quantum Materials Database"}, "ground_state": {"method": "r²SCAN", "program": "dft", "energy_above_hull_meV_per_atom": 2}, "notes_on_the_results": {"notes": ["By their coarse meshes of k-points, the list's energies can be several meV off.", "Spins are opposed in all of the Ag–Ag pairs at 5.53 Å and in all at 5.64 Å. The spins form alternating (1 1 −1) layers, 4.3 Å apart.", "This is the lowest state found from 17 collinear starts. The list's distances and energies, per Ag, are from rougher runs with fewer k-points, on the structure relaxed from parallel spins. With the two compared states relaxed and with the full k-points, this state lies 56 meV per Ag below parallel spins. The list leaves out further states, from −51 up.", "Without a U, the gap in r²SCAN of a compound with moments on an open d shell can be several times too narrow."]}}